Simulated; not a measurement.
{"formula": "Mg(NH3)2Cl2", "space_group": "Imma", "property": "refractive index and optical absorption", "method": {"name": "r²SCAN+rVV10 by independent particles, moved to HSE06's gap, without excitons, local fields, phonons or spin–orbit coupling", "program": "dft", "known_error": "In our tests on 54 crystals with direct gaps over 1.2 eV, it missed the refractive index measured below the gap by 3% on average, while Abbe numbers were about a quarter too high, and absorption near the edge was often only half the measured."}, "notes": ["Local fields would lower the index and the absorption most for light polarised perpendicular to its chains.", "The onsets rest on HSE06's gap, which is too narrow in such halides, and leave out excitons, which lower a real edge and so take back part of that error. In our tests on five, that gap lay from 1.5 eV under the measured edge of absorption to 0.3 above it.", "The remaining notes are on the crystal's structure and ground state.", "The gap in r²SCAN+rVV10 is typically 20 to 30% too narrow, by our tests."], "caution": "The crystal's structure or ground state is in some doubt; see the notes after the results.", "structure": {"cell": {"a": 7.427, "b": 8.054, "c": 8.089}, "sites": [["Mg", "4e", 0, 0.25, 0.2452], ["N", "8h", 0, 0.0158, 0.7642], ["H", "8h", 0, 0.0728, 0.6518], ["H", "16j", 0.1083, 0.0618, 0.8267], ["Cl", "8i", 0.2423, 0.25, 0.4657]], "relaxed_in": "r²SCAN+rVV10", "starting_structure": "a calculated one from the Materials Project"}, "values": {"refractive_index_at_long_wavelengths": 1.62, "electronic_permittivity": 2.62, "refractive_index_at_589_nm": 1.64, "refractive_index_at_589_nm_by_polarisation": {"along a": 1.65, "along b": 1.61, "along c": 1.65}, "birefringence_at_long_wavelengths": 0.038, "birefringence_at_589_nm": 0.038, "abbe_number": 57, "onset_of_direct_absorption_at_1_per_μm_eV": 6.46, "onset_above_band_gap_eV": 0.06, "onset_of_direct_absorption_at_10_per_μm_eV": 7.57, "direct_absorption_at_589_nm_per_μm": 0, "efficiency_of_an_ideal_solar_cell_0.5_μm_thick_by_direct_absorption_percent": 0.0}, "ground_state": {"method": "r²SCAN+rVV10", "program": "dft", "energy_above_hull_meV_per_atom": 0, "magnetic_order": "none"}, "notes_on_the_results": {"notes": ["Every transition is moved up by 0.88 eV, which makes the least direct gap 6.41 eV, as in HSE06. That is also its band gap.", "The transition across r²SCAN+rVV10's least direct gap, at Γ, is allowed: its Kane energy 2|p|²/m is 3.10 eV, as a mean over polarisations (0.00 along a, 9.3 along b and 0.00 along c).", "Some polarisation reaches 1 per μm at 6.41 eV, and at 7.14 eV all of them do, a spread of 0.72 eV. By axis, it is first reached at 7.14 eV along a, 6.41 eV along b and 7.07 eV along c.", "Up to 13 eV, the mean ε₂, smoothed, has peaks of 4.4 at 10.1 eV and 4.1 at 12.5 eV.", "The remaining notes are on the crystal's structure and ground state.", "Learned potentials relaxed some other structures of this formula and put them higher, and DFT didn't calculate them, so one may still be lower."]}, "run_times": {"this_property": ["HSE06 single point with band energies (22 atoms, 3×3×3 k-mesh, bands at 2 k-points): 14 s on 16 vCPUs (AMD EPYC).", "r²SCAN+rVV10 single point with independent-particle optics, 2 runs (22 atoms, 4×4×4 k-mesh): 19 s (1 k-point for the optics, 41 empty bands) and 85 s (61 empty bands) on 4 vCPUs (AMD EPYC).", "Together these used 11 vCPU-minutes."]}}